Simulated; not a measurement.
{"material": "TiZn₂ on Si(001)", "family": "metallic compounds on silicon and germanium", "design": {"semiconductor": "Si", "face": "(001)", "contact": "TiZn2"}, "name": "TiZn₂ on Si(001)", "semiconductor": "Si", "semiconductor_face": "(001)", "contact": "TiZn2", "contact_structure": "relaxed from COD 1527930", "contact_space_group": "P6_3/mmc", "spin": "none, so any magnetic order is left out", "terminating_element": null, "segregated_element": null, "method": "Periodic cells of alternating semiconductor and contact, each with two interfaces and its own orientation of the contact, which takes the strain. The learned potential PET-MAD chose each cell's endings and arrangement. Our DFT code then relaxed all but the semiconductor's middle in r²SCAN (PAW, 480 eV). A barrier joins r²SCAN's Fermi level to the bulk's HSE06 band edges through the electrostatic potential in that middle, with spin–orbit coupling in the valence edge. It and the interface energy are means of the cell's two interfaces. The interface energy is against the bulk semiconductor and the strained contact, whose strain energy is the learned potential's, at the chemical potentials given, which are in the middle of any range that is left free, and against the pure element for any added atoms. That with no reservoir has each cell at the potentials that favour it least, of those that the two crystals allow. A relaxation has settled once its forces are under 0.12 eV/Å and the next step promises under 0.03 eV, or once they are under 0.35 eV/Å and two steps have gained under 0.03 eV.", "check_against_measurements": {"summary": "This method failed its comparison with measurements on such contacts. Against published barriers of 12 compound contacts on Si and Ge, half of them sputtered nitrides and most with one reading, it was 0.30 eV off (root mean square). The difference between two contacts was 0.36 eV off, which is worse than the 0.26 eV of predicting none, and had the right sign in only 7 of 18 pairs that differ by 0.2 eV or more. Three of the nitrides, including the worst miss, had an amorphous layer at the interface, which the calculation lacks, but it fails without them too. SiGe and interface energies are unchecked. So these values are this method's, and aren't known to be a real contact's.", "properties": {}}, "notes": ["every interface is clean and at 0 K; the search lets the outer 3 to 4 Å of each crystal mix, which for a reactive metal can take up most or all of the contact, as that may be only 11 Å thick", "the search is short and can miss the lowest arrangement, and the barriers have no image lowering or band bending", "the k-mesh is shifted to leave out the zone's centre, so states at a band's very edge aren't sampled; a negative barrier means that the Fermi level lies in the band, and its size is rough", "VASP supplied the band edges' small steps from the k-mesh to the true extrema, and the spin–orbit shift"], "caution": "Some of these results are doubtful; see the notes after them.", "electron_barrier_eV": 0.33, "hole_barrier_eV": 0.78, "hse06_band_gap_eV": 1.12, "interface_energy_J_per_m2": 0.7, "interface_energy_with_no_reservoir_J_per_m2": 0.91, "values_are": "means over the cells", "cells_without_a_result": 0, "barrier_standard_error_eV": 0.14, "barrier_standard_error_is": "from the 0.14 eV by which such a contact's cells usually scatter", "chemical_potentials_against_the_elements_eV": {"Si": 0.0, "Ti": -0.33, "Zn": -0.17}, "cells": [{"contact_face": "(10-10)", "contact_strains_percent": [2.4, -4.9], "area_angstrom2": 118.4, "formula": "Si134Ti51Zn83", "electron_barrier_eV": 0.33, "hole_barrier_eV": 0.78, "interface_energy_J_per_m2": 0.7, "rough_electron_barriers_at_the_semiconductors_upper_and_lower_faces_from_the_field_in_its_middle_eV": [0.44, 0.23], "depth_of_the_deepest_atom_whose_bonding_differs_from_the_bulks_angstrom": 4.1, "k_mesh": [4, 2, 1], "largest_force_eV_per_angstrom": 0.097, "relaxation_settled": true, "thickest_mixed_layer_angstrom": 1.7, "contact_atoms": 134, "contact_atoms_over_3.6_angstrom_from_the_semiconductors": 92, "structure_from_the_learned_potential": {"lattice_angstrom": [[7.693, 0.0, 0.0], [0.0, 15.386, 0.0], [-1.886, 4.515, 38.655]], "species": ["Zn", "Zn", "Zn", "Zn", "Zn", "Zn", "Ti", "Ti", "Ti", "Ti", "Ti", "Zn", "Zn", "Ti", "Zn", "Ti", "Zn", "Zn", "Ti", "Zn", "Ti", "Ti", "Ti", "Ti", "Zn", "Zn", "Zn", "Zn", "Zn", "Si", "Si", "Si", "Si", "Si", "Si", "Si", "Ti", "Si", "Ti", "Si", "Si", "Si", "Si", "Si", "Si", "Si", "Si", "Si", "Si", "Si", "Si", "Si", "Si", "Si", "Si", "Si", "Si", "Si", "Si", "Si", "Si", "Si", "Si", "Si", "Si", "Si", "Si", "Si", "Si", "Si", "Si", "Si", "Si", "Si", "Si", "Si", "Si", "Si", "Si", "Si", "Si", "Si", "Si", "Si", "Si", "Si", "Si", "Si", "Si", "Si", "Si", "Si", "Si", "Si", "Si", "Si", "Si", "Si", "Si", "Si", "Si", "Si", "Si", "Si", "Si", "Si", "Si", "Si", "Si", "Si", "Si", "Si", "Si", "Si", "Si", "Si", "Si", "Si", "Si", "Si", "Si", "Si", "Si", "Si", "Si", "Si", "Si", "Si", "Si", "Si", "Si", "Si", "Si", "Si", "Si", "Si", "Si", "Si", "Si", "Si", "Si", "Si", "Si", "Si", "Si", "Si", "Si", "Si", "Si", "Si", "Si", "Si", "Si", "Si", "Si", "Si", "Si", "Si", "Si", "Si", "Si", "Ti", "Si", "Si", "Si", "Ti", "Ti", "Si", "Zn", "Zn", "Ti", "Ti", "Ti", "Ti", "Zn", "Ti", "Ti", "Zn", "Zn", "Ti", "Ti", "Zn", "Ti", "Ti", "Zn", "Zn", "Zn", "Zn", "Zn", "Zn", "Zn", "Zn", "Zn", "Zn", "Zn", "Zn", "Zn", "Zn", "Zn", "Zn", "Zn", "Zn", "Ti", "Ti", "Ti", "Ti", "Ti", "Ti", "Zn", "Zn", "Zn", "Zn", "Zn", "Zn", "Ti", "Ti", "Ti", "Ti", "Ti", "Ti", "Zn", "Zn", "Zn", "Zn", "Zn", "Zn", "Zn", "Zn", "Zn", "Zn", "Zn", "Zn", "Zn", "Zn", "Zn", "Zn", "Zn", "Zn", "Ti", "Ti", "Ti", "Ti", "Ti", "Ti", "Zn", "Zn", "Zn", "Zn", "Zn", "Zn", "Ti", "Ti", "Ti", "Ti", "Ti", "Ti", "Zn", "Zn", "Zn", "Zn", "Zn", "Zn", "Zn", "Zn", "Zn", "Zn", "Zn", "Zn"], "cartesian_positions_angstrom": [[5.729, 9.143, -15.494], [5.731, 6.325, -15.401], [5.746, 1.231, -15.305], [5.746, 14.171, -15.284], [5.744, 11.56, -15.277], [5.745, 3.881, -15.221], [3.329, 5.144, -14.778], [3.312, 10.292, -14.732], [0.428, 10.212, -14.662], [3.313, 15.37, -14.616], [0.469, -0.011, -14.595], [1.856, 2.628, -14.593], [1.844, 7.729, -14.643], [0.467, 5.235, -14.558], [1.886, 12.642, -14.426], [4.355, 7.817, -13.61], [5.725, 10.197, -13.236], [5.78, 0.036, -13.187], [4.26, 2.414, -13.187], [5.568, 5.252, -13.127], [4.379, 12.968, -12.989], [7.153, 12.869, -12.953], [7.14, 2.649, -12.926], [7.168, 7.731, -12.676], [2.013, 3.94, -12.592], [1.849, 1.353, -12.587], [1.986, 9.024, -12.606], [2.167, 6.482, -12.582], [1.91, 13.956, -12.449], [3.685, 10.683, -12.19], [0.063, 10.464, -12.102], [7.702, 5.169, -12.014], [3.768, 0.053, -11.962], [0.039, 0.002, -11.879], [4.19, 4.07, -11.43], [4.247, 7.54, -11.233], [5.693, 11.649, -10.774], [0.015, 2.027, -10.452], [5.734, 15.323, -10.405], [3.786, 13.43, -10.41], [7.688, 13.369, -10.396], [3.897, 1.931, -10.332], [7.652, 9.036, -10.198], [3.836, 9.546, -10.114], [7.652, 6.424, -10.078], [3.89, 5.737, -9.887], [1.908, 1.931, -9.008], [1.896, 13.449, -8.976], [5.85, 1.971, -8.897], [1.871, 9.553, -8.846], [5.797, 9.616, -8.813], [5.763, 13.408, -8.82], [1.861, 5.838, -8.767], [5.848, 5.828, -8.684], [1.916, 15.39, -7.602], [1.89, 11.544, -7.569], [1.894, 3.818, -7.546], [5.767, 0.015, -7.503], [5.786, 11.524, -7.434], [5.824, 3.838, -7.444], [1.944, 7.719, -7.395], [5.756, 7.738, -7.368], [3.801, 11.534, -6.149], [3.812, -0.002, -6.164], [3.832, 3.841, -6.154], [3.841, 7.706, -6.057], [0.036, 11.548, -6.119], [0.027, -0.003, -6.164], [0.039, 3.824, -6.102], [0.013, 7.709, -6.077], [3.846, 13.462, -4.76], [3.846, 1.923, -4.76], [3.846, 5.77, -4.76], [3.846, 9.616, -4.76], [0.0, 13.462, -4.76], [0.0, 1.923, -4.76], [0.0, 5.77, -4.76], [0.0, 9.616, -4.76], [5.77, 9.616, -3.4], [5.77, 13.462, -3.4], [5.77, 1.923, -3.4], [5.77, 5.77, -3.4], [1.923, 9.616, -3.4], [1.923, 13.462, -3.4], [1.923, 1.923, -3.4], [1.923, 5.77, -3.4], [5.77, 11.539, -2.04], [5.77, 15.386, -2.04], [5.77, 3.846, -2.04], [5.77, 7.693, -2.04], [1.923, 11.539, -2.04], [1.923, 15.386, -2.04], [1.923, 3.846, -2.04], [1.923, 7.693, -2.04], [0.0, 7.693, -0.68], [0.0, 11.539, -0.68], [0.0, 0.0, -0.68], [0.0, 3.846, -0.68], [3.846, 7.693, -0.68], [3.846, 11.539, -0.68], [3.846, 0.0, -0.68], [3.846, 3.846, -0.68], [0.0, 9.616, 0.68], [0.0, 13.462, 0.68], [0.0, 1.923, 0.68], [0.0, 5.77, 0.68], [3.846, 9.616, 0.68], [3.846, 13.462, 0.68], [3.846, 1.923, 0.68], [3.846, 5.77, 0.68], [1.923, 5.77, 2.04], [1.923, 9.616, 2.04], [1.923, 13.462, 2.04], [1.923, 1.923, 2.04], [5.77, 5.77, 2.04], [5.77, 9.616, 2.04], [5.77, 13.462, 2.04], [5.77, 1.923, 2.04], [1.923, 7.693, 3.4], [1.923, 11.539, 3.4], [1.923, 15.386, 3.4], [1.923, 3.846, 3.4], [5.77, 7.693, 3.4], [5.77, 11.539, 3.4], [5.77, 15.386, 3.4], [5.77, 3.846, 3.4], [3.846, 3.846, 4.76], [3.846, 7.693, 4.76], [3.846, 11.539, 4.76], [3.846, 0.0, 4.76], [0.0, 3.846, 4.76], [0.0, 7.693, 4.76], [0.0, 11.539, 4.76], [0.0, 0.0, 4.76], [3.845, 5.741, 6.103], [3.842, 9.624, 5.96], [3.85, 13.501, 6.069], [3.844, 1.92, 6.319], [7.692, 5.756, 6.195], [7.689, 9.627, 6.085], [7.694, 13.484, 6.131], [-0.001, 1.864, 6.209], [2.003, 9.677, 7.308], [5.681, 9.676, 7.307], [5.737, 13.511, 7.442], [1.961, 13.512, 7.44], [1.983, 5.819, 7.505], [5.707, 5.818, 7.505], [5.844, 1.757, 7.728], [1.845, 1.757, 7.727], [2.176, 7.827, 8.666], [5.507, 7.826, 8.666], [2.16, 11.532, 8.662], [5.519, 11.531, 8.661], [7.691, 3.21, 8.768], [5.817, 15.125, 9.188], [1.861, 15.123, 9.188], [7.687, 8.386, 9.348], [7.686, 10.972, 9.361], [5.714, 4.693, 9.582], [1.97, 4.705, 9.588], [3.842, 13.299, 9.677], [3.84, 0.536, 10.277], [3.84, 3.454, 10.374], [3.838, 8.382, 10.421], [6.181, 2.052, 10.476], [1.502, 2.053, 10.478], [3.837, 10.819, 10.704], [7.686, 14.729, 10.672], [7.686, 4.7, 10.906], [6.244, 7.116, 11.063], [1.435, 7.118, 11.066], [6.212, 12.111, 11.101], [1.466, 12.114, 11.102], [7.689, 9.65, 11.261], [2.408, 14.839, 12.122], [5.273, 14.839, 12.124], [3.84, 6.904, 12.271], [3.841, 12.548, 12.293], [2.42, 4.504, 12.294], [5.259, 4.506, 12.296], [3.841, 1.958, 12.242], [2.439, 9.612, 12.512], [5.241, 9.617, 12.515], [7.688, 0.7, 12.781], [7.687, 3.275, 12.902], [7.688, 13.629, 12.984], [7.687, 5.716, 13.129], [7.688, 8.399, 13.247], [7.688, 10.886, 13.247], [1.897, 1.964, 13.744], [5.787, 1.964, 13.743], [5.741, 7.06, 13.864], [1.941, 7.058, 13.865], [5.756, 12.262, 13.843], [1.927, 12.26, 13.844], [3.842, 10.9, 14.61], [3.842, 0.64, 14.475], [3.842, 5.716, 14.593], [3.84, 8.409, 14.636], [3.841, 13.598, 14.57], [3.841, 3.279, 14.532], [6.259, 9.656, 15.352], [6.278, 14.824, 15.202], [6.266, 4.499, 15.264], [1.423, 9.658, 15.354], [1.407, 14.825, 15.203], [1.418, 4.502, 15.264], [7.688, 12.291, 15.345], [7.688, 1.972, 15.266], [7.688, 7.044, 15.384], [3.843, 9.66, 16.71], [3.842, 14.847, 16.628], [3.843, 4.484, 16.675], [2.426, 12.246, 16.727], [2.42, 1.968, 16.703], [2.431, 7.073, 16.765], [5.259, 12.248, 16.727], [5.265, 1.968, 16.703], [5.253, 7.072, 16.765], [7.688, 13.476, 17.428], [7.69, 3.19, 17.403], [7.688, 8.307, 17.462], [7.686, 11.011, 17.436], [7.69, 0.751, 17.381], [7.689, 5.848, 17.47], [1.922, 14.816, 18.149], [1.92, 4.512, 18.196], [1.914, 9.657, 18.206], [5.763, 14.821, 18.147], [5.767, 4.511, 18.195], [5.768, 9.657, 18.21], [3.846, 13.472, 18.895], [3.844, 3.19, 18.96], [3.844, 8.308, 18.966], [3.844, 11.006, 18.922], [3.843, 0.758, 18.928], [3.846, 5.851, 18.967], [6.276, 12.231, 19.615], [6.277, 1.972, 19.641], [6.273, 7.082, 19.661], [1.412, 12.237, 19.606], [1.411, 1.976, 19.642], [1.416, 7.078, 19.663], [7.686, 14.82, 19.676], [7.688, 4.514, 19.732], [7.684, 9.653, 19.709], [3.871, 12.239, 20.985], [3.847, 1.962, 21.069], [3.85, 7.09, 21.074], [2.417, 14.816, 21.042], [2.426, 4.517, 21.121], [2.428, 9.648, 21.069], [5.268, 14.816, 21.064], [5.265, 4.517, 21.133], [5.262, 9.649, 21.12], [7.69, 0.647, 21.804], [7.681, 5.75, 21.839], [7.671, 10.891, 21.786], [7.667, 13.572, 21.763], [7.691, 3.295, 21.851], [7.688, 8.427, 21.808], [1.91, 1.979, 22.621], [1.927, 7.078, 22.572], [1.927, 12.231, 22.414], [5.79, 1.969, 22.62], [5.76, 7.104, 22.591], [5.742, 12.225, 22.543]]}, "structure_relaxed_in_r2scan": {"lattice_angstrom": [[7.693, 0.0, 0.0], [0.0, 15.386, 0.0], [-1.901, 4.518, 38.669]], "species": ["Zn", "Zn", "Zn", "Zn", "Zn", "Zn", "Ti", "Ti", "Ti", "Ti", "Ti", "Zn", "Zn", "Ti", "Zn", "Ti", "Zn", "Zn", "Ti", "Zn", "Ti", "Ti", "Ti", "Ti", "Zn", "Zn", "Zn", "Zn", "Zn", "Si", "Si", "Si", "Si", "Si", "Si", "Si", "Ti", "Si", "Ti", "Si", "Si", "Si", "Si", "Si", "Si", "Si", "Si", "Si", "Si", "Si", "Si", "Si", "Si", "Si", "Si", "Si", "Si", "Si", "Si", "Si", "Si", "Si", "Si", "Si", "Si", "Si", "Si", "Si", "Si", "Si", "Si", "Si", "Si", "Si", "Si", "Si", "Si", "Si", "Si", "Si", "Si", "Si", "Si", "Si", "Si", "Si", "Si", "Si", "Si", "Si", "Si", "Si", "Si", "Si", "Si", "Si", "Si", "Si", "Si", "Si", "Si", "Si", "Si", "Si", "Si", "Si", "Si", "Si", "Si", "Si", "Si", "Si", "Si", "Si", "Si", "Si", "Si", "Si", "Si", "Si", "Si", "Si", "Si", "Si", "Si", "Si", "Si", "Si", "Si", "Si", "Si", "Si", "Si", "Si", "Si", "Si", "Si", "Si", "Si", "Si", "Si", "Si", "Si", "Si", "Si", "Si", "Si", "Si", "Si", "Si", "Si", "Si", "Si", "Si", "Si", "Si", "Si", "Si", "Si", "Si", "Si", "Ti", "Si", "Si", "Si", "Ti", "Ti", "Si", "Zn", "Zn", "Ti", "Ti", "Ti", "Ti", "Zn", "Ti", "Ti", "Zn", "Zn", "Ti", "Ti", "Zn", "Ti", "Ti", "Zn", "Zn", "Zn", "Zn", "Zn", "Zn", "Zn", "Zn", "Zn", "Zn", "Zn", "Zn", "Zn", "Zn", "Zn", "Zn", "Zn", "Zn", "Ti", "Ti", "Ti", "Ti", "Ti", "Ti", "Zn", "Zn", "Zn", "Zn", "Zn", "Zn", "Ti", "Ti", "Ti", "Ti", "Ti", "Ti", "Zn", "Zn", "Zn", "Zn", "Zn", "Zn", "Zn", "Zn", "Zn", "Zn", "Zn", "Zn", "Zn", "Zn", "Zn", "Zn", "Zn", "Zn", "Ti", "Ti", "Ti", "Ti", "Ti", "Ti", "Zn", "Zn", "Zn", "Zn", "Zn", "Zn", "Ti", "Ti", "Ti", "Ti", "Ti", "Ti", "Zn", "Zn", "Zn", "Zn", "Zn", "Zn", "Zn", "Zn", "Zn", "Zn", "Zn", "Zn"], "cartesian_positions_angstrom": [[5.757, 9.135, -15.468], [5.768, 6.321, -15.408], [5.764, 1.242, -15.3], [5.753, 14.159, -15.286], [5.756, 11.562, -15.271], [5.772, 3.874, -15.211], [3.338, 5.151, -14.763], [3.31, 10.304, -14.682], [0.453, 10.226, -14.666], [3.308, 15.375, -14.616], [0.487, -0.01, -14.61], [1.86, 2.622, -14.601], [1.864, 7.742, -14.652], [0.507, 5.217, -14.559], [1.888, 12.631, -14.424], [4.384, 7.796, -13.626], [5.707, 10.204, -13.22], [5.773, 0.034, -13.19], [4.274, 2.398, -13.191], [5.573, 5.272, -13.137], [4.382, 12.95, -12.989], [7.151, 12.859, -12.944], [7.121, 2.663, -12.897], [7.167, 7.755, -12.75], [2.009, 3.936, -12.592], [1.846, 1.327, -12.608], [1.985, 9.028, -12.59], [2.147, 6.483, -12.594], [1.909, 14.004, -12.503], [3.677, 10.697, -12.149], [0.066, 10.45, -12.128], [7.7, 5.17, -12.038], [3.766, 0.042, -11.935], [0.036, -0.004, -11.902], [4.185, 4.109, -11.48], [4.209, 7.543, -11.252], [5.773, 11.569, -10.726], [0.015, 2.0, -10.459], [5.755, 15.3, -10.414], [3.826, 13.402, -10.415], [7.677, 13.397, -10.389], [3.905, 1.948, -10.37], [7.651, 9.077, -10.204], [3.793, 9.522, -10.103], [7.646, 6.439, -10.124], [3.863, 5.741, -9.906], [1.916, 1.931, -9.017], [1.91, 13.448, -8.992], [5.83, 1.976, -8.885], [1.844, 9.566, -8.815], [5.769, 9.586, -8.794], [5.745, 13.389, -8.81], [1.836, 5.848, -8.773], [5.841, 5.818, -8.717], [1.925, 15.389, -7.608], [1.882, 11.557, -7.556], [1.885, 3.822, -7.554], [5.771, 0.023, -7.504], [5.778, 11.508, -7.441], [5.822, 3.846, -7.451], [1.939, 7.717, -7.388], [5.747, 7.711, -7.372], [3.797, 11.535, -6.146], [3.817, -0.001, -6.167], [3.826, 3.845, -6.162], [3.836, 7.702, -6.053], [0.026, 11.552, -6.115], [0.031, -0.002, -6.167], [0.037, 3.821, -6.104], [0.005, 7.705, -6.079], [3.846, 13.462, -4.76], [3.846, 1.923, -4.76], [3.846, 5.77, -4.76], [3.846, 9.616, -4.76], [0.0, 13.462, -4.76], [0.0, 1.923, -4.76], [0.0, 5.77, -4.76], [0.0, 9.616, -4.76], [5.77, 9.616, -3.4], [5.77, 13.462, -3.4], [5.77, 1.923, -3.4], [5.77, 5.77, -3.4], [1.923, 9.616, -3.4], [1.923, 13.462, -3.4], [1.923, 1.923, -3.4], [1.923, 5.77, -3.4], [5.77, 11.539, -2.04], [5.77, 15.386, -2.04], [5.77, 3.846, -2.04], [5.77, 7.693, -2.04], [1.923, 11.539, -2.04], [1.923, 15.386, -2.04], [1.923, 3.846, -2.04], [1.923, 7.693, -2.04], [0.0, 7.693, -0.68], [0.0, 11.539, -0.68], [0.0, 0.0, -0.68], [0.0, 3.846, -0.68], [3.846, 7.693, -0.68], [3.846, 11.539, -0.68], [3.846, 0.0, -0.68], [3.846, 3.846, -0.68], [0.0, 9.616, 0.68], [0.0, 13.462, 0.68], [0.0, 1.923, 0.68], [0.0, 5.77, 0.68], [3.846, 9.616, 0.68], [3.846, 13.462, 0.68], [3.846, 1.923, 0.68], [3.846, 5.77, 0.68], [1.923, 5.77, 2.04], [1.923, 9.616, 2.04], [1.923, 13.462, 2.04], [1.923, 1.923, 2.04], [5.77, 5.77, 2.04], [5.77, 9.616, 2.04], [5.77, 13.462, 2.04], [5.77, 1.923, 2.04], [1.923, 7.693, 3.4], [1.923, 11.539, 3.4], [1.923, 15.386, 3.4], [1.923, 3.846, 3.4], [5.77, 7.693, 3.4], [5.77, 11.539, 3.4], [5.77, 15.386, 3.4], [5.77, 3.846, 3.4], [3.846, 3.846, 4.76], [3.846, 7.693, 4.76], [3.846, 11.539, 4.76], [3.846, 0.0, 4.76], [0.0, 3.846, 4.76], [0.0, 7.693, 4.76], [0.0, 11.539, 4.76], [0.0, 0.0, 4.76], [3.847, 5.735, 6.107], [3.845, 9.621, 5.966], [3.848, 13.51, 6.085], [3.846, 1.928, 6.327], [7.693, 5.756, 6.191], [7.692, 9.625, 6.064], [7.695, 13.475, 6.149], [0.0, 1.859, 6.185], [1.989, 9.666, 7.3], [5.702, 9.665, 7.3], [5.732, 13.52, 7.485], [1.964, 13.52, 7.485], [1.979, 5.798, 7.515], [5.714, 5.798, 7.515], [5.886, 1.759, 7.727], [1.807, 1.758, 7.728], [2.21, 7.816, 8.661], [5.478, 7.816, 8.661], [2.222, 11.492, 8.687], [5.467, 11.492, 8.687], [7.69, 3.238, 8.748], [5.816, 15.105, 9.284], [1.873, 15.104, 9.284], [7.69, 8.388, 9.307], [7.69, 10.945, 9.318], [5.664, 4.737, 9.631], [2.024, 4.737, 9.631], [3.845, 13.352, 9.581], [3.845, 0.574, 10.305], [3.844, 3.394, 10.379], [3.843, 8.375, 10.469], [6.174, 2.088, 10.471], [1.516, 2.088, 10.469], [3.844, 10.817, 10.642], [7.691, 14.738, 10.702], [7.69, 4.681, 10.871], [6.238, 7.143, 11.056], [1.448, 7.142, 11.056], [6.22, 12.155, 11.041], [1.466, 12.156, 11.042], [7.691, 9.648, 11.239], [2.408, 14.856, 12.119], [5.28, 14.856, 12.12], [3.844, 6.939, 12.315], [3.844, 12.515, 12.252], [2.443, 4.537, 12.292], [5.244, 4.536, 12.291], [3.842, 1.972, 12.277], [2.461, 9.636, 12.49], [5.227, 9.637, 12.491], [7.691, 0.712, 12.804], [7.69, 3.27, 12.875], [7.691, 13.639, 12.995], [7.69, 5.73, 13.114], [7.69, 8.417, 13.229], [7.691, 10.92, 13.203], [1.895, 1.972, 13.764], [5.792, 1.972, 13.762], [5.751, 7.068, 13.876], [1.937, 7.068, 13.876], [5.76, 12.275, 13.832], [1.928, 12.275, 13.835], [3.845, 10.921, 14.608], [3.844, 0.631, 14.462], [3.844, 5.728, 14.605], [3.844, 8.419, 14.631], [3.845, 13.6, 14.556], [3.844, 3.288, 14.525], [6.285, 9.671, 15.35], [6.314, 14.828, 15.21], [6.294, 4.506, 15.254], [1.403, 9.674, 15.348], [1.374, 14.829, 15.208], [1.393, 4.504, 15.252], [7.69, 12.282, 15.34], [7.69, 1.976, 15.281], [7.691, 7.06, 15.38], [3.843, 9.669, 16.708], [3.843, 14.842, 16.631], [3.843, 4.492, 16.68], [2.454, 12.258, 16.721], [2.458, 1.969, 16.704], [2.459, 7.078, 16.761], [5.24, 12.257, 16.723], [5.229, 1.97, 16.7], [5.227, 7.074, 16.76], [7.69, 13.475, 17.434], [7.69, 3.198, 17.412], [7.692, 8.312, 17.465], [7.691, 11.009, 17.438], [7.692, 0.752, 17.395], [7.686, 5.854, 17.469], [1.923, 14.808, 18.168], [1.919, 4.527, 18.207], [1.919, 9.662, 18.211], [5.766, 14.813, 18.164], [5.765, 4.52, 18.209], [5.77, 9.657, 18.21], [3.849, 13.473, 18.91], [3.84, 3.196, 18.97], [3.844, 8.315, 18.971], [3.85, 11.008, 18.93], [3.844, 0.752, 18.945], [3.846, 5.856, 18.982], [6.302, 12.237, 19.64], [6.308, 1.971, 19.644], [6.304, 7.094, 19.67], [1.384, 12.241, 19.62], [1.38, 1.982, 19.647], [1.386, 7.076, 19.676], [7.688, 14.815, 19.69], [7.686, 4.521, 19.736], [7.686, 9.657, 19.713], [3.868, 12.239, 21.0], [3.842, 1.965, 21.082], [3.839, 7.096, 21.085], [2.436, 14.804, 21.068], [2.448, 4.521, 21.12], [2.455, 9.671, 21.074], [5.254, 14.822, 21.097], [5.234, 4.524, 21.158], [5.246, 9.648, 21.142], [7.695, 0.649, 21.825], [7.692, 5.756, 21.843], [7.676, 10.89, 21.794], [7.668, 13.572, 21.777], [7.692, 3.299, 21.861], [7.693, 8.428, 21.809], [1.908, 1.981, 22.637], [1.93, 7.092, 22.594], [1.93, 12.233, 22.425], [5.786, 1.972, 22.62], [5.759, 7.104, 22.578], [5.744, 12.224, 22.554]]}}], "notes_on_the_results": {"notes": ["in its cell the two crystals have mixed, so the interface isn't abrupt: the barrier there is that of the mixed layer found, and not of the contact's own crystal and face, and the interface energy includes the heat of that reaction, as far as this thin cell and short search let it go", "the search could add or remove atoms at the chemical potentials given, as if from a reservoir, and the interface energy includes what that gained; had the two crystals been their only source, with pure elements left over, the same cells would give 0.91 J/m², or less if those elements reacted in turn"]}, "run_times": ["structure search with the learned potential PET-MAD (268 atoms): 1,628 s on 16 vCPUs (AMD EPYC).", "r²SCAN relaxation in our DFT code (268 atoms): 208 s on 60 vCPUs (AMD EPYC).", "r²SCAN single point in our DFT code (268 atoms): 757 s on 60 vCPUs (AMD EPYC)."]}